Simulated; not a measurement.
{"formula": "CoP", "space_group": "Pnma", "property": "relaxed structure and ground state", "method": {"name": "HSEsol", "program": "dft", "in_general": "The crystal is relaxed with density functional theory in a plane-wave PAW code, using HSEsol, a hybrid of PBEsol with a quarter of exact exchange at short range, with spin. DFT starts from a learned potential's guess (PET-MAD or PET-OMat) where that lies near the starting structure, and from the starting structure too where the guess goes far. A few collinear magnetic orders are tried wherever a moment survives, and the relaxation keeps the starting symmetry unless such an order lowers it. All this is at 0 K, for perfectly ordered crystals, without zero-point energy, spin–orbit coupling, a Hubbard U or long-range dispersion forces. Here r²SCAN relaxes each crystal first and searches its magnetic orders. HSEsol then relaxes it again on a coarser k-mesh, and its energy is corrected to the usual mesh by the change that r²SCAN shows between the two. In HSE06, where we tested it, that leaves an error of about 2 meV per atom in an insulator, and up to 20 in a metal. Where both functionals give a crystal no moments and a gap of over 0.15 eV, and r²SCAN shows that the coarser mesh displaces its structure, that is corrected in the same way.", "caveats": ["In a magnetic alloy or element, HSEsol has several states of the d orbitals, and one of lower symmetry may lie below this one. In our tests in HSE06 one did in four of eight such metals, by 0.04 to 0.21 eV per atom.", "The hcp Co that was compared keeps the crystal's symmetry. In our tests in HSE06, a state of its d orbitals with lower symmetry lay up to 0.11 eV per atom below that, though still above fcc Co.", "HSEsol keeps HSE06's screening length, which HSE06's authors chose partly by its agreement with 13 solids' measured band gaps."]}, "notes": ["In a magnetic alloy or element, HSEsol has several states of the d orbitals, and one of lower symmetry may lie below this one. In our tests in HSE06 one did in four of eight such metals, by 0.04 to 0.21 eV per atom.", "HSEsol began from r²SCAN's result, and ran on a coarser k-mesh. Its energy is corrected to the usual mesh by the change that r²SCAN shows between the two, which in a metal leaves it uncertain by 5 to 20 meV per atom.", "The hcp Co that was compared keeps the crystal's symmetry. In our tests in HSE06, a state of its d orbitals with lower symmetry lay up to 0.11 eV per atom below that, though still above fcc Co."], "caution": "Some of these results are doubtful; see the notes after them.", "values": {"volume_Å3_per_atom": 10.81, "density_g_per_cm3": 6.9, "formation_energy_eV_per_atom": -0.478, "band_gap_eV": 0.0, "magnetic_order": "ferromagnetic", "net_spin_moment_μB_per_formula_unit": 0.32, "largest_atomic_spin_moment_μB": 0.38}, "structure": {"cell": {"a": 4.981, "b": 3.189, "c": 5.446}, "sites": [["Co", "4c", -0.0014, 0.25, 0.2002], ["P", "4c", 0.1886, 0.25, 0.5796]], "relaxed_in": "HSEsol", "starting_structure": "a measured one from the Crystallography Open Database", "before_relaxation": {"space_group": "Pnma", "cell": {"a": 5.076, "b": 3.281, "c": 5.599}, "sites": [["Co", "4c", 0.005, 0.25, 0.2], ["P", "4c", 0.19, 0.25, 0.57]]}}, "measured": ["Measured at an unlisted temperature: a = 5.076 Å, b = 3.281 Å and c = 5.599 Å (Wyckoff, Crystal Structures, volume 1, 1963; COD 9008928). The relaxed volume is 7.2% smaller. In the measured cell, the relaxed fractional coordinates put every atom within 0.06 Å of its measured place."], "notes_on_the_results": {"notes": ["Relaxed CoP: space group Pnma, 8 atoms in the primitive cell, 10.81 Å³ per atom, 6.90 g/cm³", "Neighbours: Co has 6 P at 2.17 to 2.32 Å and 4 Co (2 at 2.55 and 2 at 2.70 Å) [CoP₆ octahedron, angles 71 to 106°]. P has 6 Co at 2.17 to 2.32 Å.", "Formation energy: −0.478 eV per atom, from ferromagnetic fcc Co (space group Fm-3m; HSEsol puts this form 172 meV per atom lower than hcp Co) and black P (space group Cmce; measured enthalpies usually start from red P or else from white P, which lies higher).", "Magnetism: ferromagnetic, with a net moment of 0.32 μB per formula unit (μ₀M = 0.172 T). The moments within atomic spheres, whose radii are about 0.4 of each atom's shortest bond and so grow with it, are Co 0.38 μB. This order is the lowest that a search in r²SCAN found from 13 collinear starts. In r²SCAN itself, the best order with opposed spins lies 6.6 meV per Co above parallel spins.", "r²SCAN had relaxed the crystal to 11.30 Å³ per atom.", "Band gap (HSEsol): none, so it is a metal. The run keeps the crystal's symmetry, so it would miss a gap that needs orbitals or charges to order."]}, "run_times": {"this_calculation": ["r²SCAN single point, 17 runs: from 5 s (8 atoms, 160 k-points) to 67 s (16 atoms, 192 k-points, spin-polarised, light settings) on 4 vCPUs, summing to 5.1 min.", "r²SCAN single point, 3 runs (spin-polarised): from 5 s (16 atoms, 200 k-points, light settings) to 9 s (8 atoms, 1,008 k-points) on 16 vCPUs (AMD EPYC), summing to 21 s.", "r²SCAN single point (16 atoms, 192 k-points, spin-polarised, light settings): 3 s on one H100 GPU.", "r²SCAN relaxation, 2 runs (8 atoms, 400 k-points, 6 steps): 16 s and 29 s (spin-polarised) on 4 vCPUs (Intel Xeon 6975P-C).", "r²SCAN relaxation, 4 runs (16 atoms, spin-polarised): from 14 s (240 k-points, 6 steps) to 38 s (504 k-points, 4 steps) on 16 vCPUs (AMD EPYC), summing to 89 s.", "r²SCAN relaxation, 2 runs (16 atoms, spin-polarised): 4 s (200 k-points, 3 steps) and 4 s (504 k-points, 4 steps) on one H100 GPU.", "r²SCAN single point, 2 runs (8 atoms, 360 k-points, spin-polarised, light settings): 73 s to 1.7 min each on 4 vCPUs (Intel Xeon).", "HSEsol single point, 6 runs: from 37 s (8 atoms, 160 k-points) to 22 min (16 atoms, 80 k-points, spin-polarised) on 16 vCPUs, summing to 42 min.", "HSEsol relaxation, 2 runs (8 atoms, 160 k-points): 2.8 min (7 steps) and 8.7 min (spin-polarised, 6 steps) on 16 vCPUs (AMD EPYC).", "Together these used 15 vCPU-hours and 11 s of an H100."]}}